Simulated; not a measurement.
{"formula": "BaPdCuAl", "space_group": "R3m", "property": "optical response and colour of a metal", "method": {"name": "r²SCAN", "program": "dft", "known_error": "In our tests on 21 metals, its reflectance near 633 nm missed the measured one by 4 percentage points in the median, but by 19 to 28 in copper, TiN and AuAl₂, and in an earlier test by 38 in VN."}, "notes": ["The spectrum is that of independent particles, without local fields or spin–orbit coupling. The free electrons' damping isn't calculated, but taken as 0.1 eV. The transitions between bands are smeared by 0.1 eV, and their lifetimes, which would smooth peaks and dips, are left out.", "A reflectance is a flat surface's at normal incidence, and the colour is that of its mirror reflection in daylight. They and ε are means over polarisations. The film is free-standing and has that mean ε, and the sunlight is AM1.5G. The sphere is far smaller than the wavelength, and a value for a range is a mean over photon energy.", "r²SCAN puts the filled d bands of Cu too high, so any transitions from them begin too low, in a true metal by some tenths of an eV.", "The lowest plasmon is taken as the first energy at which ε₁ rises through zero with an ε₂ under 2, or under 5 if that zero is sharp. The strongest peak of energy loss can lie far higher. Over 8 eV ε₁ often grazes zero, so the plasmon can be many eV wide, and another zero could have counted. Its energy hasn't been tested against measurement."], "structure": {"cell": {"a": 4.381, "c": 17.071}, "sites": [["Ba", "3a", 0, 0, 0], ["Pd", "3a", 0, 0, 0.1902], ["Cu", "3a", 0, 0, 0.8125], ["Al", "3a", 0, 0, 0.504]], "relaxed_in": "r²SCAN", "starting_structure": "a calculated one from the Alexandria database"}, "values": {"unscreened_plasma_energy_of_free_electrons_eV": 5.16, "least_unscreened_plasma_energy_over_polarisations_eV": 2.3, "polarisation_of_plasmon_and_onset": "across c", "lowest_plasmon_eV": 8.78, "interband_onset_eV": null, "reflectance_percent": {"450 nm": 49, "550 nm": 56, "633 nm": 62, "650 nm": 62}, "permittivity_at_633_nm": {"ε1": -6.3, "ε2": 8.5}, "interband_ε2": {"0.5 eV": 36, "0.75 eV": 18, "1 eV": 20, "1.25 eV": 13, "1.5 eV": 10, "2 eV": 8.0, "3 eV": 5.0, "5 eV": 3.7}, "plasmonic_quality_−ε1/ε2_at_633_nm": 0.74, "colour_CIELAB": {"L*": 79, "a*": 4, "b*": 8, "C*": 9}, "sunlight_absorbed_by_an_opaque_piece_percent": 37, "daylight_through_a_10_nm_film_percent": 49, "width_of_hyperbolic_range_eV": 0.0, "absorption_of_a_small_sphere_in_water_um2_per_um3": {"400 to 700 nm": 35, "700 to 1350 nm": 5.7}, "mean_interband_ε2_from_800_to_2500_nm": 17}, "ground_state": {"method": "r²SCAN", "program": "dft", "energy_above_hull_meV_per_atom": 8, "magnetic_order": "none"}, "notes_on_the_results": {"notes": ["The free electrons' plasma energy is 5.16 eV (6.1 across c and 2.3 along c). The plasmon is given for light polarised across c, where the crystal conducts best. That polarisation's ε₁ first rises through zero at 3.68 eV, but with an ε₂ of 4.7 that is too damped to count as a plasmon. With such a loss a zero counts only if its width is under a fifth of its energy, and this one's width is more than that energy. The lowest zero that is sharp, or has little loss, is the plasmon at 8.78 eV.", "Up to 8 eV, the mean ε₂ of the transitions between bands has local peaks of 6.9 at 4.2 eV and 3.5 at 6.7 eV. For light polarised across c, the ε₂ of the transitions between bands is already over 1 at 0.3 eV, the lowest energy that is looked at, so no onset is given. A clear window, in which it stays under 1 just above the plasmon, is looked for only where the plasmon lies under 5 eV.", "At 633 nm, by axis, ε is −10 + 7.5i across c and 1.4 + 11i along c. Depending on the polarisation, it reflects 72% across c and 41% along c, a contrast of 31 points.", "Between 0.5 and 5 eV, a small sphere of it in water absorbs with its most prominent peak at 4.92 eV, where its cross-section for each volume is 108 μm² per μm³ and ε is −1.6 + 3.6i for the polarisation that absorbs most. The sphere's plasmon needs ε₁ near −3.5 and a small ε₂.", "From 1.21 eV to 3.68 eV, ε₁ is negative for one polarisation and positive for another, and that is the widest of several such stretches. But to count as hyperbolic it has to be larger in size than ε₂ in both, and no such range is 0.05 eV wide. Within that stretch it comes nearest at 3.26 eV, where ε is −1.5 + 4.0i across c and 2.2 + 6.2i along c."]}, "run_times": {"this_property": ["r²SCAN single point with independent-particle optics (4 atoms, 700 k-points, 175-point k-mesh for the optics, 64 bands, k·p interpolation between the k-points): 42 s on 4 vCPUs (AMD EPYC)."]}}